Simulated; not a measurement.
{"formula": "GaTaBr6", "space_group": "C2/m", "property": "relaxed structure and formation energy", "method": {"name": "r²SCAN+rVV10", "program": "dft", "known_error": "On layered crystals in our tests, it missed measured formation enthalpies by 0.08 eV per atom and volumes by 1.9% on average. Its competing phases and elements may have used any of our builds. Put on one zero, their energies agreed within 0.13 meV per atom in nine of ten, but about one magnetic run in fifty ended in another state."}, "notes": ["The values with spin–orbit coupling rest on a further run, with no atom moved. All the others leave it out.", "The hull is built from a list of measured and predicted phases of these elements, in the same method. Most of those were relaxed by a learned potential and then loosely by DFT, which in a few left the potential's cell as it was.", "In our tests the cohesive energies of 22 transition metals missed by 0.4 eV per atom on average, and a compound carries its elements' errors in proportion.", "A label such as Br1 counts that element's sites, in the structure's order.", "Our list of phases has no other structure of this formula, so none was compared."], "caution": "Some of these results are doubtful; see the notes after them.", "structure": {"cell": {"a": 6.946, "b": 11.088, "c": 6.785, "beta": 107.55}, "sites": [["Ga", "2a", 0, 0, 0], ["Ta", "2d", 0, 0.5, 0.5], ["Br", "4i", 0.2623, 0, 0.7144], ["Br", "8j", 0.2108, 0.3392, 0.731]], "relaxed_in": "r²SCAN+rVV10", "before_relaxation": {"source": "a calculated one from the Alexandria database", "space_group": "C2/m", "cell": {"a": 7.12, "b": 12.496, "c": 7.079, "beta": 108.13}, "sites": [["Ga", "2a", 0, 0, 0], ["Ta", "2d", 0, 0.5, 0.5], ["Br", "4i", 0.2788, 0, 0.7175], ["Br", "8j", 0.2149, 0.3561, 0.7187]]}}, "values": {"formation_energy_eV_per_atom": -0.901, "energy_above_hull_meV_per_atom": 73, "cohesive_energy_eV_per_atom": 3.43, "band_gap_eV": 0.83, "gap_is_direct": false, "least_direct_gap_eV": 0.88, "density_g_per_cm3": 4.87, "volume_Å3_per_atom": 31.14, "magnetic_order": "none", "formation_energy_with_spin_orbit_eV_per_atom": -0.898, "band_gap_with_spin_orbit_eV": 0.8, "least_direct_gap_with_spin_orbit_eV": 0.84, "dimensions_of_bonding": 2, "is_polar": false, "nearest_neighbours_Å": {"Ta–Br": 2.51, "Ga–Br": 2.89}, "neighbours": {"Ga": "6 Br (4 at 2.89 and 2 at 3.03 Å) [GaBr₆ octahedron, angles 76 to 104°]", "Ta": "6 Br (2 at 2.51 and 4 at 2.53 Å) [TaBr₆ octahedron]", "Br1": "1 Ta at 2.51 Å and 1 Ga at 3.03 Å (Ta–Br–Ga 176°)", "Br2": "1 Ta at 2.53 Å and 1 Ga at 2.89 Å (Ta–Br–Ga 97°)"}, "lowest_mixture_of_other_formulas": [{"formula": "GaBr3", "space_group": "P2_1/c", "share_of_atoms": 0.5, "formation_energy_eV_per_atom": -0.912, "structure_is_from": "the Materials Project"}, {"formula": "Ta2Br5", "space_group": "Ia-3d", "share_of_atoms": 0.35, "formation_energy_eV_per_atom": -1.029, "structure_is_from": "the Materials Project"}, {"formula": "TaBr5", "space_group": "Pnma", "share_of_atoms": 0.15, "formation_energy_eV_per_atom": -1.05, "structure_is_from": "the Materials Project"}], "energy_above_that_mixture_meV_per_atom": 73}, "notes_on_the_results": {"notes": ["DFT reaches this structure both by itself and after a learned potential has taken the relaxation's first steps. No distortion of lower symmetry was looked for, except any that an order of spins or orbitals brings, so the crystal may be unstable against one.", "Through its 6 Br, Ga shares edges with 2 Ta, and corners with 2 Ta. Through its 6 Br, Ta shares edges with 2 Ga, and corners with 2 Ga.", "The strongest bonds, judged by their lengths, form layers, and the shortest contact between those is Br–Br at 3.78 Å.", "The formation energy is relative to α-Ga, bcc Ta and solid Br₂.", "No moments survive from a start with parallel spins.", "The band gap is indirect, from the zone-boundary point k = (0.5, 0.5, 0) to the zone-boundary point k = (0, 1, 0.5). The least direct gap lies at the zone-boundary point k = (0.5, 0.5, 0). Here k is in the reciprocal axes of the conventional cell.", "At its size, the gap in r²SCAN+rVV10 is typically 20 to 40% too narrow, by our tests, and can be under half the real one."]}, "run_times": {"relaxation_and_ground_state": ["The learned potential PET-MAD, first guess at the structure, which DFT may not use (8 atoms): 10 s on 4 vCPUs (Intel Xeon).", "r²SCAN+rVV10 single point, 4 runs (8 atoms): from 7 s (3×3×3 k-mesh) to 16 s (36 k-points, spin-polarised) on 4 vCPUs (Intel Xeon), summing to 51 s.", "r²SCAN+rVV10 relaxation, 3 runs (8 atoms): from 11 s (3×3×3 k-mesh, 6 steps) to 16 s (32 k-points, 8 steps) on 4 vCPUs (Intel Xeon), summing to 38 s.", "r²SCAN+rVV10 relaxation, 2 runs (8 atoms, 5 steps): 5 s (84 k-points) and 12 s (180 k-points) on 16 vCPUs.", "r²SCAN+rVV10 single point with band energies (8 atoms, 32 k-points, bands at 89 k-points): 6 s on 16 vCPUs (Intel Xeon).", "r²SCAN+rVV10 single point with band energies (8 atoms, 32 k-points, bands at 37 k-points): 13 s on 4 vCPUs (Intel Xeon).", "r²SCAN+rVV10+SOC single point with band energies (8 atoms, 3×3×3 k-mesh, bands at 9 k-points): 6 s on 16 vCPUs (Intel Xeon).", "Together these used 15 vCPU-minutes."]}}